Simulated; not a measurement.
{"series": "Splitting the dimer of M(NEt2)2, in the gas", "what_changes": "the central atom, M", "about": "These values are gathered from the members' own records, and the series may have further members that aren't given here. A pair of members is compared in the methods that have both. The methods disagree on it if two put it in opposite orders, each by more than any stated margin, and it's otherwise too close to tell if one is within that margin. Signs are counted likewise. A percentage is null where the mean size is within the margin. Agreement between methods doesn't show that they're right.", "quantities": [{"quantity": "the reaction's enthalpy at 298 K, in kJ/mol", "methods_and_checks": ["Single points, in Gaussian bases, on PBE0-D3(BJ) structures, with shared vibrational and spin–orbit terms. CCSD(T) is in a triple-zeta basis, with MP2's correction to quadruple zeta. A member may never have been made. The check that follows covers only the members that are marked as within it. On 20 measured enthalpies of splitting dimers (halides of Li, Na, K, Al, Ga, In, Sn and Fe, and Al2Me6), ωB97M-V is off by a mean of 5 kJ/mol (3.1%), and passes the marks that were set beforehand."], "members": [{"member": "Be(NEt2)2", "note": "The dimer is bridged by 2 NEt2.", "ωB97M-V": 207.9, "PBE0-D3(BJ)": 210.0, "r²SCAN-D4": 199.8, "ωB97M(2)": 206.9}, {"member": "Mg(NEt2)2", "note": "The dimer is bridged by 2 NEt2.", "ωB97M-V": 232.1, "PBE0-D3(BJ)": 232.0, "r²SCAN-D4": 224.6, "ωB97M(2)": 229.2}, {"member": "Ca(NEt2)2", "note": "The dimer is bridged by 3 NEt2.", "ωB97M-V": 233.9, "PBE0-D3(BJ)": 227.9, "r²SCAN-D4": 223.8, "ωB97M(2)": 235.1}, {"member": "Sr(NEt2)2", "note": "The dimer is bridged by 3 NEt2.", "ωB97M-V": 240.3, "PBE0-D3(BJ)": 225.7, "r²SCAN-D4": 220.4, "ωB97M(2)": 242.4}, {"member": "Ba(NEt2)2", "note": "The dimer is bridged by 2 NEt2.", "ωB97M-V": 203.0, "PBE0-D3(BJ)": 190.4, "r²SCAN-D4": 182.5, "ωB97M(2)": 200.7}, {"member": "Zn(NEt2)2", "note": "The dimer is bridged by 2 NEt2.", "ωB97M-V": 143.5, "PBE0-D3(BJ)": 137.4, "r²SCAN-D4": 129.6, "ωB97M(2)": 145.9}, {"member": "Cd(NEt2)2", "note": "The dimer is bridged by 2 NEt2.", "ωB97M-V": 147.0, "PBE0-D3(BJ)": 132.1, "r²SCAN-D4": 129.9, "ωB97M(2)": 142.9}, {"member": "Ge(NEt2)2", "note": "The dimer is bridged by 2 NEt2.", "ωB97M-V": 74.7, "PBE0-D3(BJ)": 68.4, "r²SCAN-D4": 63.4, "ωB97M(2)": 72.3}, {"member": "Sn(NEt2)2", "note": "The dimer is bridged by 2 NEt2.", "ωB97M-V": 137.8, "PBE0-D3(BJ)": 122.9, "r²SCAN-D4": 117.3, "ωB97M(2)": 132.6}, {"member": "Pb(NEt2)2", "note": "The dimer is bridged by 2 NEt2.", "ωB97M-V": 151.2, "PBE0-D3(BJ)": 138.9, "r²SCAN-D4": 134.5, "ωB97M(2)": 148.3}], "agreement": {"margin": 4.0, "all methods": {"on_each_member's_sign": {"agree": 10, "disagree": 0}, "on_each_pair's_order": {"agree": 40, "disagree": 2, "too_close_to_tell": 3}}, "PBE0-D3(BJ) against ωB97M-V": {"on_each_member's_sign": {"agree": 10, "disagree": 0}, "on_each_pair's_order": {"agree": 40, "disagree": 1, "too_close_to_tell": 4}, "mean_difference": -8.57, "mean_absolute_difference_as_percent_of_the_mean_size": 5.1, "mean_absolute_difference_in_changes_between_members_as_percent_of_their_mean_size": 11.4}, "r²SCAN-D4 against ωB97M-V": {"on_each_member's_sign": {"agree": 10, "disagree": 0}, "on_each_pair's_order": {"agree": 41, "disagree": 1, "too_close_to_tell": 3}, "mean_difference": -14.6, "mean_absolute_difference_as_percent_of_the_mean_size": 8.2, "mean_absolute_difference_in_changes_between_members_as_percent_of_their_mean_size": 9.6}, "ωB97M(2) against ωB97M-V": {"on_each_member's_sign": {"agree": 10, "disagree": 0}, "on_each_pair's_order": {"agree": 42, "disagree": 0, "too_close_to_tell": 3}, "mean_difference": -1.51, "mean_absolute_difference_as_percent_of_the_mean_size": 1.5, "mean_absolute_difference_in_changes_between_members_as_percent_of_their_mean_size": 4.9}}}]}